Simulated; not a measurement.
{"formula": "ThGeO4", "space_group": "I4_1/amd", "property": "Seebeck coefficient against doping and temperature", "of": {"carriers": "electrons"}, "method": {"name": "Boltzmann equation at a constant relaxation time, on HSE06's bands with spin–orbit coupling, as our own script fitted them to its levels and r²SCAN's", "program": "The DFT code and BoltzTraP2 26.3.1", "known_error": "In our only tests with gaps over 1 eV in r²SCAN, on three oxides and TiCoSb, whose gaps reach 2.2 eV, it fell short of all 14 measured coefficients, typically by a third."}, "notes": ["BoltzTraP2 interpolated the bands from 371 k-points that symmetry leaves distinct, and misses further points near the edges by about 1 meV.", "Each mass is that of one parabolic band with as many electrons and the same conductivity or Seebeck coefficient.", "The values without an axis are for grains of all orientations side by side.", "While one sign of carrier conducts, the coefficient depends on how the relaxation time changes with energy, and not on its length. The second set of values has scattering in proportion to the density of states, which in doped crystals missed measurements by more, nearly always falling short, and sometimes had the wrong sign.", "The highest power factor is sought among the dopings of 10¹⁷ to 10²¹ per cm³ that give the coefficient the carriers' own sign, and leave the Fermi level within 0.5 eV of the gap.", "Doping only moves the Fermi level in the static crystal's bands, which is crude at 10²¹ per cm³. Phonon drag and polarons are left out, and whether the crystal can be so doped or so heated isn't calculated.", "The remaining notes are on the crystal's structure and ground state.", "The gap in r²SCAN is typically 20 to 30% too narrow, by our tests."], "caution": "Some of these results are doubtful; see the notes after them.", "structure": {"origin_choice": 2, "cell": {"a": 7.258, "c": 6.556}, "sites": [["Th", "4a", 0, 0.75, 0.125], ["Ge", "4b", 0, 0.25, 0.375], ["O", "16h", 0, 0.0682, 0.1981]], "relaxed_in": "r²SCAN", "starting_structure": "a measured one from the Crystallography Open Database"}, "values": {"net_doping_per_cm3": [1e+18, 1e+19, 1e+20, 1e+21], "seebeck_coefficient_microvolt_per_K": {"300 K": [-404, -213, -70, null], "600 K": [-495, -299, -126, null], "900 K": [-549, -353, -169, null]}, "seebeck_coefficient_with_scattering_by_density_of_states_microvolt_per_K": {"300 K": [-353, -169, -43, null], "600 K": [-443, -250, -86, null], "900 K": [-495, -299, -121, null]}, "seebeck_coefficient_by_axis_microvolt_per_K": {"a": {"300 K": [-403, -212, -68, null], "600 K": [-493, -298, -125, null], "900 K": [-548, -351, -168, null]}, "c": {"300 K": [-405, -214, -71, null], "600 K": [-497, -301, -128, null], "900 K": [-551, -354, -170, null]}}, "conductivity_over_relaxation_time_1e18_per_ohm_m_s": {"300 K": [0.056, 0.56, 5.2, null], "600 K": [0.054, 0.53, 5.1, null], "900 K": [0.051, 0.51, 4.9, null]}, "conductivity_over_relaxation_time_by_axis_1e18_per_ohm_m_s": {"a": {"300 K": [0.048, 0.48, 4.4, null], "600 K": [0.046, 0.45, 4.3, null], "900 K": [0.043, 0.43, 4.1, null]}, "c": {"300 K": [0.072, 0.72, 6.9, null], "600 K": [0.07, 0.7, 6.7, null], "900 K": [0.068, 0.67, 6.5, null]}}, "fermi_level_above_the_conduction_band_bottom_eV": {"300 K": [-0.06, 0.01, 0.15, null], "600 K": [-0.17, -0.04, 0.13, null], "900 K": [-0.3, -0.12, 0.1, null]}, "conductivity_mass_in_electron_masses": {"300 K": [0.5, 0.5, 0.54, null], "600 K": [0.52, 0.53, 0.55, null], "900 K": [0.55, 0.55, 0.57, null]}, "seebeck_mass_in_electron_masses": {"300 K": [0.5, 0.5, 0.51, null], "600 K": [0.51, 0.51, 0.52, null], "900 K": [0.51, 0.52, 0.52, null]}, "highest_power_factor_over_relaxation_time_1e10_W_per_m_K2_s": {"300 K": 2.9, "600 K": 8.2, "900 K": 14}, "doping_at_that_power_factor_per_cm3": {"300 K": 3e+19, "600 K": 9e+19, "900 K": 2e+20}, "seebeck_coefficient_at_that_power_factor_microvolt_per_K": {"300 K": -137, "600 K": -131, "900 K": -140}, "gap_of_these_bands_eV": 5.73}, "ground_state": {"method": "r²SCAN", "program": "dft", "energy_above_hull_meV_per_atom": 0, "magnetic_order": "none"}, "notes_on_the_results": {"notes": ["The bands are r²SCAN's, corrected by a fit to HSE06's own levels at 38 k-points. Near the edges the fit misses a point that is left out of it by about 6 meV, on average.", "The bands have a gap of 5.73 eV, against a gap of 4.64 eV in r²SCAN with spin–orbit coupling. HSE06 places f bands only roughly, so these results would be unreliable if the narrow f bands of Th lay near a band edge, which this calculation doesn't tell.", "Within 0.3 eV of their bottom, the conduction bands have minima at Γ (one valley).", "A null Seebeck coefficient at one doping is where the Fermi level would lie over 0.5 eV beyond the gap, which wasn't calculated."]}, "run_times": {"this_property": ["r²SCAN+SOC single point with band energies, 6 runs (12 atoms, 4×4×4 k-mesh): from 6 s (bands at 21 k-points) to 25 s (bands at 122 k-points) on 16 vCPUs (AMD EPYC), summing to 90 s.", "r²SCAN+SOC single point with band energies (12 atoms, 4×4×4 k-mesh, bands at 6 k-points): 27 s on 4 vCPUs (Intel Xeon Platinum 8259CL).", "Gaussian-process model of a hybrid's correction to the bands, 3 runs: 2 to 3 s each on 4 vCPUs (Intel Xeon), summing to 7 s.", "HSE06+SOC single point with band energies, 2 runs (12 atoms, 3×3×3 k-mesh, light settings): 64 s (bands at 18 k-points) and 68 s (bands at 14 k-points) on 16 vCPUs (AMD EPYC).", "BoltzTraP2, band interpolation and Boltzmann transport (12 atoms, 10 bands, 371 irreducible k-points): 12 s on 4 vCPUs (Intel Xeon).", "BoltzTraP2, band interpolation and search for valleys (12 atoms, 10 bands, 371 irreducible k-points): 9 s on 4 vCPUs (Intel Xeon).", "Together these used 63 vCPU-minutes."]}}